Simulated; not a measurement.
{"formula": "PdCu3", "space_group": "P4/mmm", "property": "optical response and colour of a metal", "method": {"name": "r²SCAN", "program": "dft", "known_error": "In our tests on 21 metals, its reflectance near 633 nm missed the measured one by 4 percentage points in the median, but by 19 to 28 in copper, TiN and AuAl₂, and in an earlier test by 38 in VN."}, "notes": ["The spectrum is that of independent particles, without local fields or spin–orbit coupling. The free electrons' damping isn't calculated, but taken as 0.1 eV. The transitions between bands are smeared by 0.1 eV, and their lifetimes, which would smooth peaks and dips, are left out.", "A reflectance is a flat surface's at normal incidence, and the colour is that of its mirror reflection in daylight. They and ε are means over polarisations. The film is free-standing and has that mean ε, and the sunlight is AM1.5G. The sphere is far smaller than the wavelength, and a value for a range is a mean over photon energy.", "r²SCAN puts the filled d bands of Cu too high, so any transitions from them begin too low, in a true metal by some tenths of an eV.", "The lowest plasmon is taken as the first energy at which ε₁ rises through zero with an ε₂ under 2, or under 5 if that zero is sharp."], "structure": {"cell": {"a": 3.687, "c": 25.492}, "sites": [["Pd", "1a", 0, 0, 0], ["Pd", "2g", 0, 0, 0.143], ["Pd", "2h", 0.5, 0.5, 0.2853], ["Pd", "2h", 0.5, 0.5, 0.4283], ["Cu", "1c", 0.5, 0.5, 0], ["Cu", "2e", 0, 0.5, 0.5], ["Cu", "2g", 0, 0, 0.2855], ["Cu", "2g", 0, 0, 0.4286], ["Cu", "2h", 0.5, 0.5, 0.1429], ["Cu", "4i", 0, 0.5, 0.0715], ["Cu", "4i", 0, 0.5, 0.2142], ["Cu", "4i", 0, 0.5, 0.3568]], "relaxed_in": "r²SCAN", "starting_structure": "a measured one from the Crystallography Open Database"}, "values": {"unscreened_plasma_energy_of_free_electrons_eV": 5.84, "least_unscreened_plasma_energy_over_polarisations_eV": 5.63, "polarisation_of_plasmon_and_onset": "none, as they are those of the mean ε", "lowest_plasmon_eV": null, "interband_onset_eV": null, "reflectance_percent": {"450 nm": 56, "550 nm": 62, "633 nm": 66, "650 nm": 66}, "permittivity_at_633_nm": {"ε1": -10, "ε2": 16}, "interband_ε2": {"0.5 eV": 88, "0.75 eV": 58, "1 eV": 22, "1.25 eV": 25, "1.5 eV": 20, "2 eV": 15, "3 eV": 9.5, "5 eV": 5.2}, "plasmonic_quality_−ε1/ε2_at_633_nm": 0.66, "colour_CIELAB": {"L*": 83, "a*": 1, "b*": 6, "C*": 6}, "sunlight_absorbed_by_an_opaque_piece_percent": 30, "daylight_through_a_10_nm_film_percent": 29, "width_of_hyperbolic_range_eV": 0.0, "absorption_of_a_small_sphere_in_water_um2_per_um3": {"400 to 700 nm": 21, "700 to 1350 nm": 4.3}, "mean_interband_ε2_from_800_to_2500_nm": 42}, "ground_state": {"method": "r²SCAN", "program": "dft", "energy_above_hull_meV_per_atom": 0, "magnetic_order": "none"}, "notes_on_the_results": {"notes": ["The free electrons' plasma energy is 5.84 eV (5.9 across c and 5.6 along c). The mean ε₁ first rises through zero at 7.64 eV, but with an ε₂ of 2.7 that is too damped to count as a plasmon. With such a loss a zero counts only if its width is under a fifth of its energy, and this one's width is 6.57 eV. The mean ε has no plasmon up to 24 eV.", "Up to 8 eV, the mean ε₂ of the transitions between bands has a local peak of 104 at 0.6 eV. It is already over 1 at 0.3 eV, the lowest energy that is looked at, so no onset is given.", "The absorption of a small sphere of it in water has no strong, clear peak between 0.5 and 5 eV, but rises to 75 μm² per μm³ by 5 eV. The sphere's plasmon needs ε₁ near −3.5 and a small ε₂.", "From 7.55 eV to 7.69 eV, ε₁ is negative for one polarisation and positive for another, and that is the widest of several such stretches. But to count as hyperbolic it has to be larger in size than ε₂ in both, and no such range is 0.05 eV wide. Within that stretch it comes nearest at 7.61 eV, where ε is −0.07 + 2.7i across c and 0.06 + 2.8i along c.", "The remaining notes are on the crystal's structure and ground state.", "The crystal's relaxation began in space group P4mm with 28 atoms in the primitive cell, and ended within 0.03 Å of the higher symmetry of space group P4/mmm."]}, "run_times": {"this_property": ["r²SCAN single point with independent-particle optics (28 atoms, 196 k-points, 411 bands, k·p interpolation between the k-points): 3.3 min on 16 vCPUs (AMD EPYC)."]}}